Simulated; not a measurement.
{"formula": "Cs2RbBiF6", "space_group": "Fm-3m", "property": "Seebeck coefficient against doping and temperature", "of": {"carriers": "electrons"}, "method": {"name": "Boltzmann equation at a constant relaxation time, on r²SCAN's bands with spin–orbit coupling", "program": "The DFT code and BoltzTraP2 26.3.1", "known_error": "In our only tests with gaps over 1 eV in r²SCAN, on three oxides and TiCoSb, whose gaps reach 2.2 eV, it fell short of all 14 measured coefficients, typically by a third."}, "notes": ["BoltzTraP2 interpolated the bands from 19 k-points that symmetry leaves distinct, and misses further points near the edges by about 1 meV.", "Each mass is that of one parabolic band with as many electrons and the same conductivity or Seebeck coefficient.", "While one sign of carrier conducts, the coefficient depends on how the relaxation time changes with energy, and not on its length. The second set of values has scattering in proportion to the density of states, which in doped crystals missed measurements by more, nearly always falling short, and sometimes had the wrong sign.", "The highest power factor is sought among the dopings of 10¹⁷ to 10²¹ per cm³ that give the coefficient the carriers' own sign, and leave the Fermi level within 0.5 eV of the gap.", "Doping only moves the Fermi level in the static crystal's bands, which is crude at 10²¹ per cm³. Phonon drag and polarons are left out, and whether the crystal can be so doped or so heated isn't calculated.", "The remaining notes are on the crystal's structure and ground state.", "A real form can lie above another if it is made at high pressure or temperature. DFT can also misrank two forms, as r²SCAN puts rutile above anatase, and hcp Co above bcc.", "Without spin–orbit coupling, the gap in r²SCAN of a compound of Pb, Bi or Po can be far wider than the real one, as it is in PbTe and Bi₂Te₃.", "With spin–orbit coupling a gap in r²SCAN is usually too narrow, so it needn't be nearer the real one than the gap without."], "caution": "Some of these results are doubtful; see the notes after them.", "values": {"net_doping_per_cm3": [1e+18, 1e+19, 1e+20, 1e+21], "seebeck_coefficient_microvolt_per_K": {"300 K": [-784, -585, -386, -178], "600 K": [-793, -594, -395, -187], "900 K": [-792, -593, -394, -186]}, "seebeck_coefficient_with_scattering_by_density_of_states_microvolt_per_K": {"300 K": [-801, -603, -403, -194], "600 K": [-803, -605, -405, -197], "900 K": [-798, -600, -401, -192]}, "conductivity_over_relaxation_time_1e18_per_ohm_m_s": {"300 K": [0.0046, 0.046, 0.46, 4.8], "600 K": [0.0043, 0.043, 0.43, 4.2], "900 K": [0.0036, 0.036, 0.36, 3.4]}, "fermi_level_above_the_conduction_band_bottom_eV": {"300 K": [-0.19, -0.13, -0.07, 0.0], "600 K": [-0.4, -0.28, -0.16, -0.03], "900 K": [-0.63, -0.45, -0.27, -0.08]}, "conductivity_mass_in_electron_masses": {"300 K": [6.1, 6.1, 6.1, 5.9], "600 K": [6.6, 6.6, 6.6, 6.8], "900 K": [7.9, 7.9, 7.9, 8.3]}, "seebeck_mass_in_electron_masses": {"300 K": [9.5, 9.5, 9.3, 7.9], "600 K": [5.1, 5.1, 5.0, 4.3], "900 K": [3.4, 3.3, 3.3, 2.8]}, "highest_power_factor_over_relaxation_time_1e10_W_per_m_K2_s": {"300 K": 15, "600 K": 15, "900 K": 12}, "doping_at_that_power_factor_per_cm3": {"300 K": 9e+20, "600 K": 9e+20, "900 K": 9e+20}, "seebeck_coefficient_at_that_power_factor_microvolt_per_K": {"300 K": -185, "600 K": -198, "900 K": -201}, "gap_of_these_bands_eV": 4.47}, "structure": {"cell": {"a": 9.813}, "sites": [["Cs", "8c", 0.25, 0.25, 0.25], ["Rb", "4a", 0, 0, 0], ["Bi", "4b", 0.5, 0.5, 0.5], ["F", "24e", 0.2703, 0, 0]], "relaxed_in": "r²SCAN", "starting_structure": "a measured one from the Crystallography Open Database"}, "ground_state": {"method": "r²SCAN", "program": "dft", "energy_above_hull_meV_per_atom": 19, "magnetic_order": "none"}, "notes_on_the_results": {"notes": ["The electrons are so heavy that they may hop rather than move in bands, which the calculation assumes.", "The bands have a gap of 4.47 eV, against a gap of 5.25 eV without spin–orbit coupling.", "Within 0.3 eV of their bottom, the conduction bands have minima at Γ (one valley).", "The remaining notes are on the crystal's structure and ground state.", "The crystal lies 19 meV per atom above another structure of this formula, one from Alexandria in space group P2_1/c."]}, "run_times": {"this_property": ["r²SCAN+SOC single point with band energies, 2 runs (10 atoms, 4×4×4 k-mesh): 7 s (bands at 16 k-points) and 12 s (bands at 39 k-points) on 16 vCPUs (AMD EPYC).", "BoltzTraP2, band interpolation and Boltzmann transport (10 atoms, 3 bands, 19 irreducible k-points): 3 s on 4 vCPUs (Intel Xeon).", "BoltzTraP2, band interpolation and search for valleys (10 atoms, 3 bands, 19 irreducible k-points): 2 s on 4 vCPUs (Intel Xeon).", "Together these used 5.4 vCPU-minutes."]}}